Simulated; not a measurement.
{"step": "IrCl2* → IrCl* + Cl*", "face": "IrSi(011)", "about": "Part of a network of reactions for the thermal atomic layer deposition of IrSi on itself. The slab was cut from the crystal at rev-vdW-DF2's lattice (a = 5.556, b = 3.295, c = 6.265 Å), and is 7.4 Å thick, with its lowest 50% of atoms held and Si outermost. In rev-vdW-DF2 it had the lowest surface energy, by only 1 to 3%, of 38 endings of 9 low-index faces that aren't polar, each in its smallest cell, at chemical potentials midway between those of the film's equilibria with its two neighbouring solids. In rev-vdW-DF2's tests of this slab with Cl, CO and an adatom, a finer k-mesh than the energies' moved an energy of adsorption by up to 0.03 eV (1.6%), and more held layers by 0.07 eV (4.1%), where the percentages are of those energies' mean size.", "method": "Plane-wave PAW DFT in our DFT code. rev-vdW-DF2 made the structures and vibrations, from starts that learned potentials proposed, and r²SCAN+rVV10, optB88-vdW and RPBE are single points on those structures. optB88-vdW is close kin to rev-vdW-DF2, so their agreement shows little, and RPBE has no dispersion, so it binds large fragments too weakly. A star marks what is adsorbed. Each fragment is alone in its cell on a clean face, where a film that grows is crowded and rough. Energies are electronic, with no zero-point energy unless they say so. The slab is Ir48Si48, with its lowest 48 atoms held, in a cell of 1.57 nm² by 25 Å, with a dipole correction. Its k-mesh is 2×2 shifted for structures and 2×2 shifted for energies, which are extrapolated from a Gaussian smearing of 0.2 eV. Each energy had a search for lower electronic states. rev-vdW-DF2's also tested for a magnet, and the other methods have spin only where it found one. Wavenumbers are with the slab held still, so by the reduced mass the stretch of a bond to one of its atoms is too low, by up to about half where that atom is much the lighter. Reactants and products are each at their lowest found, and apart, from runs that aren't among those timed here. Atoms count as bonded within 1.22 times the sum of their covalent radii plus 0.1 Å, and hollows of different stacking aren't told apart.", "search": "The learned potential PET-MAD began 18 scans and 40 guesses with the bonds half made, and refined the lowest, which it also tried at 24 other places. Another learned potential climbed from 32 copies of the lowest tops. DFT tried 3 of the lowest paths, and a lower one may exist. Moves between sites and conformers are taken to be faster than the step. One calculator jumped between all these structures, which is the likely cause of any warning on its trajectory's energy.", "known_errors": ["Against 15 barriers of small molecules on Ru, Rh, Ir and NiAl, derived from measurements (three are those of functionals that match molecular beams, one of them RPBE), the mean absolute error was 0.41 eV (46% of the mean size) in rev-vdW-DF2, 0.50 (55%) in r²SCAN+rVV10, 0.35 (39%) in optB88-vdW and 0.16 (18%) in RPBE. On average rev-vdW-DF2 put the 7 from the gas 0.56 eV (77%) too low, the 5 splittings on the surface 0.29 eV (31%) too low and the 3 recombinations 0.28 eV (22%) too high. In rev-vdW-DF2, 29 differences between them of over 0.2 eV (0.87 on average) were 58% off, and 86% had the right sign. So rev-vdW-DF2 missed our pass mark (0.2 eV and 25%, with differences under 50% off and 85% right in sign). RPBE met it. Trends between faces are barely tested. No measured case had a halogen, a precursor or a large ligand, or was on Mo or a silicide.", "In all 26 whole reactions that were checked against tabulated enthalpies (of metal halides, carbonyls and RuO₄), all four methods put the way from the gaseous precursor to the film too far uphill, by a mean 1.6 to 1.9 eV a molecule (47% to 57% of the mean size). Their spread doesn't show this error, and how it's shared among the steps is unknown.", "A random 162 steps were searched again on PET-MAD alone, about three times as hard and from another seed. In rev-vdW-DF2 its top was over 0.1 eV lower (about 14% of a typical barrier) in 24, and that much higher in 11. Only 10 of the lower ones were converged saddles that lead to the products, and those were at most 0.5 eV lower.", "As a test of the program alone, VASP made r²SCAN+rVV10 single points on the same structures for 1099 steps of smaller fragments without spin. Its barriers differed from our DFT code's by a mean 0.004 eV (0.6% of their mean size), and by at most 0.03."], "outcome": "The top is a saddle that was converged on DFT's forces, with a negative curvature along its mode. DFT relaxations from its two sides gave the structures before and after it. Those could stop at 0.05 eV/Å, so either may be a shelf and no true minimum.", "top_above_the_reactants_eV": {"rev-vdW-DF2": 0.02, "r²SCAN+rVV10": 0.09, "optB88-vdW": -0.04, "RPBE": -0.01, "range": "0.13 eV, of values near zero (0.13 eV without RPBE)"}, "reaction_energy_eV": {"rev-vdW-DF2": -0.54, "r²SCAN+rVV10": -0.59, "optB88-vdW": -0.61, "RPBE": -0.64, "range": "0.10 eV, 17% of their mean size (0.07 eV without RPBE)", "signs": "agree"}, "rates": {"about": "By transition-state theory, at kT/h over the highest in free energy of the top and the two sides, with no tunnelling, diffusion or count of equivalent paths. Where two fragments meet, a constant is per site, and is to be multiplied by both coverages. The adsorbate's atoms vibrate harmonically on a rigid slab, with imaginary modes and those under 50 cm⁻¹ raised to that, which understates the entropy of what is loosely bound.", "°C": [200, 300, 400], "forward": {"rev-vdW-DF2_zero_point_change_to_the_top_eV": -0.01, "rev-vdW-DF2_prefactor_over_the_top_at_300_°C_per_s": "2.8e+12", "log10_rate_constant_per_s": {"rev-vdW-DF2": [12.3, 12.4, 12.4], "r²SCAN+rVV10": [11.6, 11.7, 11.8], "optB88-vdW": [12.9, 12.8, 12.8], "RPBE": [12.6, 12.5, 12.5], "range": [1.3, 1.1, 1.0], "range_without_RPBE": [1.3, 1.1, 1.0]}}, "backward": {"rev-vdW-DF2_zero_point_change_to_the_top_eV": -0.01, "rev-vdW-DF2_prefactor_over_the_top_at_300_°C_per_s": "1.7e+12", "log10_rate_constant_per_s": {"rev-vdW-DF2": [6.4, 7.4, 8.1], "r²SCAN+rVV10": [5.1, 6.4, 7.2], "optB88-vdW": [6.2, 7.2, 8.0], "RPBE": [5.6, 6.8, 7.6], "range": [1.3, 1.0, 0.9], "range_without_RPBE": [1.3, 1.0, 0.9]}}}, "in_rev-vdW-DF2": {"apart": {"IrCl2*": "Ir to 4 Ir and 2 Si; Cl to 1 Si (×2)", "IrCl*": "Ir to 4 Ir and 2 Si", "Cl*": "Cl to 1 Si"}, "along_the_path": {"before": {"eV_against_the_top_on_the_structures_mesh": -0.01, "parting_Ir1–Cl2_Å": 2.51, "bonded": "Ir to 4 Ir and 2 Si; Cl to 1 Si (×2)"}, "top": {"eV_against_the_top_on_the_structures_mesh": 0.0, "parting_Ir1–Cl2_Å": 2.59, "bonded": "Ir to 4 Ir and 2 Si; Cl to 1 Si (×2)"}, "after": {"eV_against_the_top_on_the_structures_mesh": -0.21, "parting_Ir1–Cl2_Å": 3.6, "bonded": "Ir to 4 Ir and 2 Si; Cl to 1 Si"}}, "at_the_top": {"bonds_to_the_slab_Å": {"Ir1–Si(s)": [2.39, 2.48], "Ir1–Ir(s)": [2.66, 2.69, 2.75, 2.89], "Cl2–Si(s)": [2.2], "Cl3–Si(s)": [2.62]}, "own_bonds_Å": {"Ir1–Cl2": 2.59, "Ir1–Cl3": 2.4}, "bader_charge_e": -1.3, "bader_charges_e": {"Ir1": -0.25, "Cl2": -0.59, "Cl3": -0.47}, "work_function_eV": {"clean": 4.95, "with_it": 5.14}, "d_band_centre_of_the_bonded_atoms_when_clean_eV": -2.11, "largest_move_of_a_slab_atom_Å": 0.39, "wavenumbers_cm-1": "41 67 78 90 96 131 136 252 276", "structure_Å": "Ir1 0.00 0.00 0.82; Cl2 -1.61 1.14 2.51; Cl3 1.67 -0.88 2.30; Si(s) -0.01 0.06 -1.65; Ir(s) 0.64 -2.13 -0.78; Ir(s) 0.16 2.37 -0.82; Ir(s) 2.23 0.50 -0.60; Ir(s) -1.92 -1.14 -0.62; Si(s) -1.92 1.32 0.34; Si(s) 2.94 -1.73 0.16"}}, "notes": ["In optB88-vdW the top lies below the reactants or the products, so the barrier is only the rise to the higher of those."], "doubts": ["Some of these results are doubtful; see the notes after them."], "notes_on_the_results": {"doubts": ["On a rigid slab the saddle has no imaginary mode, so its lowest one is left out of the rates."]}, "run_times": ["a search for a fragment's poses with the learned potential PET-MAD (99 atoms): 337 s on 16 vCPUs (AMD EPYC).", "a search for a step's saddles with the learned potential PET-MAD (99 atoms): 1,071 s on 16 vCPUs (AMD EPYC).", "rev-vdW-DF2 search for a saddle and its ends in our DFT code, with the learned potential PET-MAD choosing the steps (99 atoms): 803 s on 16 vCPUs (AMD EPYC).", "rev-vdW-DF2 relaxation of a slab in our DFT code (96 atoms): 55 s on 16 vCPUs (AMD EPYC).", "rev-vdW-DF2 single point on a slab in our DFT code, with a search for lower electronic states, 3 runs (96 to 99 atoms): 29 to 266 s each on 16 vCPUs (AMD EPYC).", "r²SCAN+rVV10 single point on a slab in our DFT code, with a search for lower electronic states, 2 runs (96 to 99 atoms): 116 to 349 s each on 16 vCPUs (AMD EPYC, Intel Xeon).", "optB88-vdW single point on a slab in our DFT code, with a search for lower electronic states, 2 runs (96 to 99 atoms): 31 to 37 s each on 16 vCPUs (AMD EPYC).", "RPBE single point on a slab in our DFT code, with a search for lower electronic states, 2 runs (96 to 99 atoms): 21 to 111 s each on 16 vCPUs (AMD EPYC, Intel Xeon).", "searches for saddles and their ends with a learned potential, and not DFT (99 atoms): 32 s on one shared H100.", "rev-vdW-DF2 force constants of an adsorbate by finite differences in our DFT code (99 atoms): 291 s on 16 vCPUs (AMD EPYC)."]}